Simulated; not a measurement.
{"formula": "Ba2Br3Cl", "space_group": "P-4m2", "property": "orbital make-up of the electronic states", "method": {"name": "r²SCAN+rVV10, with Löwdin's projections of the states", "program": "our DFT code", "known_error": "In our tests on 61 crystals, our DFT code and VASP agreed within 0.05 eV on a centre and 1 point on a share nine times in ten, but another choice of orbitals often changes a share by 10 to 60% of itself, and typically moves a centre by 0.1 eV, or by 0.3 for an early metal's d and 0.7 for a metal's p."}, "notes": ["Our DFT code projects the states on free atoms' orbitals, made orthogonal by Löwdin's method, and our own script averages over energy, so counts and shares are approximate.", "A shell's centre is the mean energy of the middle 80% of its filled states, over all its element's atoms, and its marks are the means around their 10% and 90% points. Its count includes its share of the bonds, so a formally empty shell has one too.", "Energies are from the valence-band top, and states are counted down to −17 eV. A shell may have gaps between its marks, so its centre is a mean and needn't be a level. Weight in a distant band can pull a mark far out, and the centre too.", "The shares of the highest filled and the lowest empty state are means over any states that are degenerate with them. Those within 0.3 eV can differ, since a flatter band nearby can outweigh that state.", "The rest of the states lies in shells that aren't named, such as most elements' outer s, or in no orbital, as between the atoms. At the lowest empty state it is so large that the named shells are a poor description. Most metals' empty p shells aren't projected on, so their neighbours' counts and shares take in part of that weight.", "The empty d shell of Ba is projected on for the shares, and not for the counts.", "The d shell of Ba is wide enough to take in part of the neighbours' states, so its weight in the filled states can be too high.", "These states are calculated without spin–orbit coupling, which would split Ba 5p and Br 4p.", "The remaining notes are on the crystal's structure and ground state.", "The gap of a halide in r²SCAN+rVV10 is typically 25 to 35% too narrow, by our tests."], "values": {"filled_shells": {"Ba 5p": {"electrons_per_atom": 6.0, "centre_eV": -11.06, "lower_mark_eV": -11.4, "upper_mark_eV": -10.8}, "Br 4p": {"electrons_per_atom": 5.8, "centre_eV": -1.1, "lower_mark_eV": -1.9, "upper_mark_eV": -0.3}, "Cl 3p": {"electrons_per_atom": 5.8, "centre_eV": -1.43, "lower_mark_eV": -2.0, "upper_mark_eV": -0.6}}, "shares_within_0.3_eV_of_the_valence_band_top_percent": {"Br 4p": 94, "Ba 5d": 3, "Cl 3p": 1, "the rest": 1}, "shares_within_0.3_eV_of_the_conduction_band_bottom_percent": {"Ba 5d": 75, "Br 4p": 5, "Cl 3p": 2, "the rest": 18}, "shares_of_the_highest_filled_state_percent": {"Br 4p": 93, "Cl 3p": 4, "Ba 5d": 2, "the rest": 1}, "shares_of_the_lowest_empty_state_percent": {"Ba 5d": 39, "Br 4p": 3, "Cl 3p": 1, "the rest": 57}}, "structure": {"cell": {"a": 5.357, "c": 7.577}, "sites": [["Ba", "2g", 0, 0.5, 0.2562], ["Br", "1a", 0, 0, 0], ["Br", "1b", 0.5, 0.5, 0], ["Br", "1c", 0.5, 0.5, 0.5], ["Cl", "1d", 0, 0, 0.5]], "relaxed_in": "r²SCAN+rVV10", "starting_structure": "a calculated one from the Open Quantum Materials Database"}, "ground_state": {"method": "r²SCAN+rVV10", "program": "our DFT code", "energy_above_hull_meV_per_atom": 49, "magnetic_order": "none"}, "notes_on_the_results": {"notes": ["The highest energy at which Ba 5p holds most of the states is −10.58 eV, and the next band begins 8.15 eV above that."]}, "run_times": {"this_property": ["Our DFT code, r²SCAN+rVV10 single point with density of states, 2 runs (6 atoms, 100 k-points, 968-point k-mesh for the density of states): 14 to 16 s each on 16 vCPUs (Intel Xeon).", "Of these, the runs added for the analysis of the shells (methods run: r²SCAN+rVV10) used 3.7 vCPU-minutes.", "Of these, the runs added for the analysis of the band edges (methods run: r²SCAN+rVV10) used 4.3 vCPU-minutes.", "A calculation may also rest on runs that weren't added for it."]}}